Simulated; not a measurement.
{"formula": "Ra2Yb(BO3)2", "space_group": "C2/m", "property": "relaxed structure and formation energy", "method": {"name": "r²SCAN", "program": "dft", "known_error": "On oxides and halides in our tests, it missed measured formation enthalpies by 0.07 eV per atom and volumes by 1% on average."}, "notes": ["The values with spin–orbit coupling rest on a further run, with no atom moved. All the others leave it out.", "The hull is built from a list of measured and predicted phases of these elements, in the same method. Most of those were relaxed by a learned potential and then loosely by DFT, which in a few left the potential's cell as it was.", "A label such as O1 counts that element's sites, in the structure's order.", "The formation energy is relative to bcc Ra, fcc Yb, α-rhombohedral B and O₂ molecules.", "Our list of phases has no other structure of this formula, so none was compared.", "Nearly all the compounds of Ra from which the hull is built are copies of like elements' compounds, so a missing competing phase is likelier than usual.", "r²SCAN binds trivalent Yb too weakly, by about 0.6 eV for each Yb atom beyond its usual error, and divalent YbCl₂ by 0.4, in our tests against measurement.", "Radium has no stable isotope, so this crystal is radioactive."], "caution": "Some of these results are doubtful; see the notes after them.", "values": {"formation_energy_eV_per_atom": -2.995, "energy_above_hull_meV_per_atom": 0, "cohesive_energy_eV_per_atom": 6.12, "band_gap_eV": 0.0, "states_at_fermi_level_per_eV_per_atom": null, "unenhanced_sommerfeld_coefficient_mJ_per_K2_per_mol_of_atoms": null, "density_g_per_cm3": 7.63, "volume_Å3_per_atom": 14.69, "magnetic_order": "none", "formation_energy_with_spin_orbit_eV_per_atom": -2.987, "band_gap_with_spin_orbit_eV": 0.0, "states_at_fermi_level_with_spin_orbit_per_eV_per_atom": null, "dimensions_of_bonding": 3, "is_polar": false, "nearest_neighbours_Å": {"B–O": 1.39, "Yb–O": 2.34, "Ra–O": 2.84}, "neighbours": {"Ra": "12 O (9 at 2.84 to 3.14 and 3 at 3.72 to 3.75 Å), 3 Yb (1 at 3.68 and 2 at 3.78 Å) and 1 Ra at 3.71 Å", "Yb": "6 O (4 at 2.34 and 2 at 2.36 Å) [YbO₆ octahedron, angles 84 to 96°]", "B": "3 O at 1.39 Å", "O1": "1 B at 1.39 Å, 1 Yb at 2.36 Å and 4 Ra (2 at 2.90, 1 at 3.14 and 1 at 3.72 Å)", "O2": "1 B at 1.39 Å, 1 Yb at 2.34 Å and 3 Ra (1 at 2.84, 1 at 2.87 and 1 at 3.01 Å)"}, "shortest_distances_of_other_pairs_Å": {"Ra–B": 3.28}, "lowest_mixture_of_other_formulas": [{"formula": "Ra3Yb(BO3)3", "space_group": "P6_3cm", "share_of_atoms": 0.646, "formation_energy_eV_per_atom": -3.028, "structure_is_by_analogy": true}, {"formula": "Ra3(BO3)2", "space_group": "R-3c", "share_of_atoms": 0.212, "formation_energy_eV_per_atom": -2.904, "structure_is_by_analogy": true}, {"formula": "Yb3O4", "space_group": "Pnma", "share_of_atoms": 0.116, "formation_energy_eV_per_atom": -3.452, "structure_is_from": "the Materials Project"}, {"formula": "Ra3YbB24", "space_group": "P4/mmm", "share_of_atoms": 0.026, "formation_energy_eV_per_atom": -0.418, "structure_is_by_analogy": true}], "energy_above_that_mixture_meV_per_atom": -11}, "structure": {"cell": {"a": 9.862, "b": 5.543, "c": 6.782, "beta": 119.33}, "sites": [["Ra", "4i", 0.2142, 0, 0.6828], ["Yb", "2a", 0, 0, 0], ["B", "4i", 0.4301, 0, 0.2386], ["O", "4i", 0.2748, 0, 0.1828], ["O", "8j", 0.0077, 0.2835, 0.2615]], "relaxed_in": "r²SCAN", "before_relaxation": {"source": "a guess, made by putting other elements into another crystal's structure, with its cell estimated from like compounds, by learned potentials and a fit to DFT's volumes", "space_group": "C2/m", "cell": {"a": 9.995, "b": 5.65, "c": 6.824, "beta": 119.59}, "sites": [["Ra", "4i", 0.2115, 0, 0.6846], ["Yb", "2a", 0, 0, 0], ["B", "4i", 0.4373, 0, 0.2445], ["O", "4i", 0.2764, 0, 0.1721], ["O", "8j", 0.0181, 0.2802, 0.2746]]}}, "notes_on_the_results": {"notes": ["DFT reaches this structure both by itself and after a learned potential has taken the relaxation's first steps. No distortion of lower symmetry was looked for, except any that an order of spins or orbitals brings, so the crystal may be unstable against one.", "Through its 12 O, Ra shares faces with 6 Ra, 4 Yb and 1 B, edges with 3 B, and corners with 12 Ra and 3 B. Through its 6 O, Yb shares faces with 8 Ra, and corners with 6 B. Through its 3 O, B shares a face with 1 Ra, edges with 3 Ra, and corners with 3 Ra and 3 Yb.", "The relaxed crystal is itself among the listed phases, one built by analogy with a form of Ba₂CaB₂O₆.", "No moments survive from a start with parallel spins.", "Any gap is under 0.05 eV, as the valence and conduction bands touch or nearly do. r²SCAN puts ytterbium's filled 4f states too high, which often closes a gap. In that functional the crystal's electrons nearly fill whole bands, so the real one may well be a semiconductor.", "With spin–orbit coupling it has no gap, as the valence and conduction bands touch. Without it there is none, as they touch.", "No value is given for the states at the Fermi level or the Sommerfeld coefficient, since the states vary too steeply with energy there for an average to describe them."]}, "run_times": {"relaxation_and_ground_state": ["The learned potential PET-MAD, first guess at the structure, which DFT may not use (11 atoms): 11 s on 4 vCPUs (Intel Xeon).", "r²SCAN single point, 4 runs (11 atoms): from 55 s (120 k-points, light settings) to 2.5 min (120 k-points, spin-polarised, light settings) on 4 vCPUs (Intel Xeon), summing to 8.2 min.", "r²SCAN single point (11 atoms, 567 k-points): 16 s on 16 vCPUs (AMD EPYC).", "r²SCAN relaxation, 2 runs (11 atoms): 74 s (100 k-points, 8 steps) and 3.4 min (240 k-points, 17 steps) on 16 vCPUs (Intel Xeon).", "r²SCAN single point with band energies, 3 runs (11 atoms, 288 k-points): from 16 s (bands at 391 k-points) to 91 s (bands at 1,327 k-points) on 16 vCPUs, summing to 2.5 min.", "r²SCAN single point with density of states (11 atoms, 135 k-points, 1,080-point k-mesh for the density of states): 16 s on 16 vCPUs (Intel Xeon).", "r²SCAN+SOC single point with density of states (11 atoms, 135 k-points, 1,080-point k-mesh for the density of states): 3.9 min on 16 vCPUs (Intel Xeon).", "r²SCAN+SOC single point with band energies (11 atoms, 135 k-points, bands at 12 k-points): 88 s on 16 vCPUs (Intel Xeon).", "Together these used 4.0 vCPU-hours."]}}